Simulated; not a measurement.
{"formula": "LaSiP3", "space_group": "P2_1/c", "property": "surface energy and band edges", "of": {"face": "(0 1 0)", "termination": "P, with La at 0.29 Å beneath it as cut"}, "method": {"name": "r²SCAN on a slab, with HSE06 for the band edges that are marked so", "program": "dft", "known_error": "In our tests on ten faces, ionisation energies were on average 0.4 eV off in HSE06 and 0.8 in r²SCAN, and up to 1.1 and 1.7 too low (MgO), and seven faces' affinities 0.3 and 0.4 eV off on average, and up to 0.9 and 1.2; the surface energy is untested."}, "notes": ["The cut breaks 17.5 La–P (3.01 to 3.34 Å) bonds per nm², for the two new faces together.", "The slab is bare and stoichiometric. A learned potential (PET-OMat) chose its cut and starting positions, from which r²SCAN relaxed it, with its middle held. A reconstruction may have been missed."], "structure": {"cell": {"a": 4.359, "b": 12.88, "c": 7.904, "beta": 93.62}, "sites": [["La", "4e", 0.1724, 0.1876, 0.0402], ["Si", "4e", 0.4724, 0.5542, 0.82], ["P", "4e", 0.1601, 0.058, 0.4555], ["P", "4e", 0.3213, 0.7099, 0.7429], ["P", "4e", 0.3321, 0.526, 0.3986]], "relaxed_in": "r²SCAN", "starting_structure": "a calculated one from the Open Quantum Materials Database", "slab": {"atoms": 40, "thickness_A": 25.8, "surface_cell": {"a": 4.36, "b": 7.9, "gamma": 93.6}}}, "values": {"surface_energy_J_per_m2": 0.95, "ionisation_energy_eV": 3.84, "electron_affinity_eV": 2.87, "ionisation_energy_hse06_eV": 4.08, "electron_affinity_hse06_eV": 2.81, "gap_at_face_eV": 0.96, "tensile_surface_stress_averaged_over_directions_N_per_m": 0.3, "outer_atoms_move_out_from_slab_middle_A": {"P": 0.11}}, "ground_state": {"method": "r²SCAN", "program": "dft", "energy_above_hull_meV_per_atom": 5, "magnetic_order": "none"}, "notes_on_the_results": {"notes": ["The remaining notes are on the crystal's structure and ground state.", "The crystal lies 5 meV per atom above another structure of this formula, one from the Materials Project in space group Pna2_1.", "At its size, the gap in r²SCAN is typically 20 to 40% too narrow, by our tests, and can be under half the real one."]}, "run_times": {"this_property": ["The learned potential PET-OMat, first guess at the structure, which DFT may not use (20 atoms): 10 s on 4 vCPUs (AMD EPYC).", "The learned potential PET-OMat, screening and relaxations of candidate slabs, 3 runs (at most 128 atoms): from 39 s (1 face) to 20 min (14 faces) on 16 vCPUs, summing to 22 min.", "r²SCAN relaxation in a fixed cell, 9 runs (cell with vacuum): from 25 s (20 atoms, 18 k-points, 6 steps) to 3.1 min (120 atoms, 4 k-points, 8 steps) on 16 vCPUs (AMD EPYC), summing to 14 min.", "r²SCAN single point, 15 runs: from 10 s (20 atoms, 84 k-points) to 3.5 min (120 atoms, 9 k-points, cell with vacuum) on 16 vCPUs (AMD EPYC), summing to 13 min.", "r²SCAN single point (20 atoms, 12 k-points, cell with vacuum): 36 s on 4 vCPUs (AMD EPYC).", "HSE06 single point with band energies (20 atoms, 54 k-points, bands at 5 k-points): 36 s on 32 vCPUs (AMD EPYC).", "r²SCAN single point with band energies, 2 runs (20 atoms, bands at 1 k-point): 25 s (48 k-points) and 26 s (54 k-points) on 4 vCPUs (AMD EPYC).", "r²SCAN single point with band energies, 3 runs (cell with vacuum): from 80 s (40 atoms, 28 k-points, bands at 35 k-points) to 5.8 min (120 atoms, 9 k-points, bands at 12 k-points) on 16 vCPUs (AMD EPYC), summing to 9.1 min.", "HSE06 single point (80 atoms, 4 k-points, cell with vacuum): 3.5 h on 32 vCPUs (AMD EPYC).", "HSE06 single point, 2 runs (cell with vacuum): 7.7 min (20 atoms, 12 k-points) and 73 min (40 atoms, 8 k-points) on 16 vCPUs (AMD EPYC).", "HSE06 single point, unfinished (80 atoms, 4 k-points, cell with vacuum): 5.0 h on 32 vCPUs (AMD EPYC).", "Together these used 308 vCPU-hours.", "These runs were for 4 cuts of its faces together."]}}